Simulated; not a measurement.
{"formula": "ScPaTe4", "space_group": "C2/m", "property": "relaxed structure and formation energy", "method": {"name": "r²SCAN+rVV10", "program": "dft", "known_error": "On compounds of Pa to Cm in our tests, with or without rVV10, it missed over 50 measured formation enthalpies by 0.07 to 0.08 eV per atom and 147 volumes by 2.2% on average. Its competing phases and elements may have used any of our builds. Put on one zero, their energies agreed within 0.13 meV per atom in nine of ten, but about one magnetic run in fifty ended in another state."}, "notes": ["A learned potential took the relaxation's first steps, and DFT finished it. No distortion of lower symmetry was looked for, except any that an order of spins or orbitals brings, so the crystal may be unstable against one.", "The values with spin–orbit coupling rest on a further run, with no atom moved. All the others leave it out. With Pa to Cm we haven't tested the coupling's effect on the formation energy against measurement, and it can differ much between functionals and between programs.", "The hull is built from a list of measured and predicted phases of these elements, in the same method. Most of those were relaxed by a learned potential and then loosely by DFT, which in a few left the potential's cell as it was.", "In our tests the cohesive energies of 22 transition metals missed by 0.4 eV per atom on average, and a compound carries its elements' errors in proportion.", "In our tests the cohesive energies of Th to Cm missed by up to 1 eV per atom.", "A label such as Te1 counts that element's sites, in the structure's order.", "Few compounds of Pa have been made, so a missing competing phase is likelier than usual.", "Protactinium has no stable isotope, so this crystal is radioactive.", "Without spin–orbit coupling, a narrow gap in r²SCAN+rVV10 of a compound of Sb, Te, Hg or Tl can be too wide as well as too narrow.", "With spin–orbit coupling a gap in r²SCAN+rVV10 is usually too narrow, so it needn't be nearer the real one than the gap without."], "values": {"formation_energy_eV_per_atom": -1.129, "energy_above_hull_meV_per_atom": 27, "cohesive_energy_eV_per_atom": 4.64, "band_gap_eV": 0.8, "gap_is_direct": false, "least_direct_gap_eV": 0.82, "density_g_per_cm3": 6.34, "volume_Å3_per_atom": 34.33, "magnetic_order": "none", "formation_energy_with_spin_orbit_eV_per_atom": -1.145, "band_gap_with_spin_orbit_eV": 0.61, "least_direct_gap_with_spin_orbit_eV": 0.68, "dimensions_of_bonding": 2, "is_polar": false, "nearest_neighbours_Å": {"Sc–Te": 2.94, "Pa–Te": 2.96}, "neighbours": {"Sc": "6 Te (2 at 2.94 and 4 at 2.95 Å) [ScTe₆ octahedron]", "Pa": "6 Te (2 at 2.96 and 4 at 3.02 Å) [PaTe₆ octahedron]", "Te1": "1 Sc at 2.94 Å and 2 Pa at 3.02 Å", "Te2": "2 Sc at 2.95 Å and 1 Pa at 2.96 Å"}, "lowest_mixture_of_other_formulas": [{"formula": "Pa2Te5", "space_group": "C2/m", "share_of_atoms": 0.583, "formation_energy_eV_per_atom": -0.952, "structure_is_by_analogy": true}, {"formula": "Sc2Te3", "space_group": "Fddd", "share_of_atoms": 0.417, "formation_energy_eV_per_atom": -1.442, "structure_is_from": "the Materials Project"}], "energy_above_that_mixture_meV_per_atom": 27}, "structure": {"cell": {"a": 15.273, "b": 4.25, "c": 7.178, "beta": 117.86}, "sites": [["Sc", "2a", 0, 0, 0], ["Pa", "2d", 0, 0.5, 0.5], ["Te", "4i", 0.13, 0, 0.458], ["Te", "4i", 0.375, 0, 0.037]], "relaxed_in": "r²SCAN+rVV10", "before_relaxation": {"source": "a calculated one from the Alexandria database", "space_group": "C2/m", "cell": {"a": 15.861, "b": 4.281, "c": 7.213, "beta": 116.75}, "sites": [["Sc", "2a", 0, 0, 0], ["Pa", "2d", 0, 0.5, 0.5], ["Te", "4i", 0.1243, 0, 0.4526], ["Te", "4i", 0.3807, 0, 0.0426]]}}, "notes_on_the_results": {"notes": ["Through its 6 Te, Sc shares edges with 2 Sc and 4 Pa. Through its 6 Te, Pa shares edges with 4 Sc and 2 Pa.", "The strongest bonds, judged by their lengths, form layers, and the shortest contact between those is Te–Te at 4.03 Å.", "The formation energy is relative to hcp Sc (ferromagnetic in r²SCAN+rVV10, unlike the real metal; the moments lower that metal by about 40 meV per Sc atom), tetragonal Pa and trigonal Te.", "Another structure of this formula, one from Alexandria in space group P2/m, lies 1 meV per atom below the crystal, which counts as a tie, and has nearly the same volume.", "No moments survive from a start with parallel spins.", "The band gap is indirect, from the zone-boundary point k = (0, 0, 0.5) to the zone-boundary point k = (1, 0, −0.5). The least direct gap lies at the zone-boundary point k = (0, 0, 0.5). Here k is in the reciprocal axes of the conventional cell.", "Spin–orbit coupling changes the gap by at most a third, and on average narrows the direct gaps by under a third of the least one, so the bands are taken not to be inverted by it."]}, "run_times": {"relaxation_and_ground_state": ["The learned potential PET-MAD, first guess at the structure, which DFT may not use (6 atoms): 12 s on 4 vCPUs (AMD EPYC).", "r²SCAN+rVV10 single point, 3 runs (6 atoms): from 9 s (48 k-points, spin-polarised) to 13 s (60 k-points) on 4 vCPUs, summing to 31 s.", "r²SCAN+rVV10 relaxation (6 atoms, 48 k-points, 7 steps): 17 s on 4 vCPUs (Intel Xeon).", "r²SCAN+rVV10 relaxation, 2 runs (6 atoms): 5 s (192 k-points, 2 steps) and 6 s (96 k-points, 4 steps) on 16 vCPUs (AMD EPYC).", "r²SCAN+rVV10 single point with band energies (6 atoms, 120 k-points, bands at 146 k-points): 6 s on 16 vCPUs (AMD EPYC).", "r²SCAN+rVV10 single point with band energies (6 atoms, 120 k-points, bands at 20 k-points): 9 s on 4 vCPUs (AMD EPYC).", "r²SCAN+rVV10+SOC single point with band energies, 2 runs (6 atoms, 60 k-points): 14 s (with a search for the band edges over many further k-points) and 15 s (bands at 10 k-points) on 16 vCPUs.", "Together these used 17 vCPU-minutes."]}}